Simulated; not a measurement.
{"property": "formation energy and charge levels of a defect in a 2D semiconductor or insulator", "host": "monolayer MoTe₂ (2H)", "formula": "MoTe2", "defect": "Tl on a site of Te", "symbol": "Tl_Te", "series": ["Atoms on a site of Te, in monolayer MoTe₂, with what is put in changing", "Monolayers with Tl on the site of an anion, with the host changing"], "method": "Plane-wave PAW DFT in our DFT code, on a free-standing monolayer that repeats only in its plane, with no symmetry and no vibrations. r²SCAN+rVV10 made 85 rough relaxations in a cell of 36 sites at one k-point, from different sites, remade bonds, random moves and net spins, and from the lowest neutral shapes among 120 relaxations in a learned potential. The search had no starts from the learned potential PET-MAD. In 3,051 other cases its starts gave a neutral form over 0.1 eV (4% of a typical gap) below the other first starts' in 1.0%, and such a form of another defect in 2.4%. That test covered only neutral states. r²SCAN+rVV10 relaxed the lowest few at each charge in the main cell of 108 sites at Γ, and HSE06, which has no dispersion here, relaxed the lowest few of those, and each charge's shape at the next. r²SCAN+rVV10 also tried HSE06's lowest. rev-vdW-DF2 relaxed only r²SCAN+rVV10's lowest, or failing that HSE06's. Each of these three functionals has its own lattice, which is held. Forces were brought under 0.025 eV/Å. The charges from −2 to +2 were tried. The screened hybrid is a single point on HSE06's structure. It is r²SCAN with a share of exact exchange that follows the sheet's calculated screening, from 5% at short range to 100% at long range. Spin–orbit coupling is only in the values that name it, which are single points with any moment along the normal. Each listed charge's lowest state in the main cell was tested by our DFT code's search for lower electronic states. A charged cell is corrected to a lone defect by our own form of the dielectric-slab correction (after Komsa and others, Phys. Rev. X 4, 031044), with r²SCAN+rVV10's static polarisabilities and the far atoms' potentials.", "lab_check_and_known_error": "This kind missed its lab check for levels, sites and ionisation energies, and passed it for the type of doping. The levels were measured by tunnelling in Mo and W dichalcogenides on substrates, while these sheets are free, and are themselves uncertain by 0.1 to 0.35 eV. With spin–orbit shifts added, HSE06's one-electron levels missed 21 measured depths by 0.30 eV on average (14% of the gap, against a mark of 10%), mostly by being shallower, and ordered 87% of clearly different pairs rightly. Its charge transition levels missed 12 by 0.29 eV (15%), the screened hybrid's by 0.27 (14%), and both ordered only 55% rightly. HSE06 had the measured type of doping in 24 of 26 cases, and the site, shape or spin in 10 of 14, some of them measured on thicker crystals, and two hosts' ionisation energies missed by 3% on average. Before doubtful measurements were set aside those were 25 of 29, 10 of 15 and, for three hosts, 6%. No formation energy was checked against a measurement. In r²SCAN+rVV10, and mostly in Mo and W dichalcogenides, a cell about twice as large moved formation energies and levels by 0.02 eV on average (under 1% of the mean energy or gap), though a shallow carrier's can move by 0.2. In that functional VASP repeated 49 formation energies to 0.02 eV on average (0.7% of their mean size), and 99 levels to under 0.01 eV (0.3% of the gap). In 59 cases from across this kind, a search with three times the starts found an HSE06 state that was over 0.1 eV lower (4% of a typical gap) at 10 of 195 charges, by up to 0.85 eV, though at none in a Mo or W dichalcogenide.", "definitions": "A defect counts as named while its guests stay near their sites and no other atom leaves its own by most of a bond. Other defects of the same atoms, such as swaps, weren't searched in full. Charge transition levels are thermodynamic, between the lowest shapes and spins found at each charge, and include the weakly screened energy of charging a sheet in vacuum. Of the band gaps, only the screened hybrid's and G₀W₀'s have that energy too, so a level just beyond another method's edge (a negative depth) can be inside a free sheet's gap. The screened hybrid's depths can be a few tenths of an eV too large, as its gap is mostly wider than G₀W₀'s and lacks spin–orbit coupling. A substrate or a dielectric would narrow the gap, and make donors and acceptors shallower. A carrier spreads over the cell if its mean weight on the outer half of the atoms is over 60% of that on all. A charge that is only such a carrier isn't counted, and a method that doesn't hold a charge has no value for its levels. A defect that is positive at mid-gap acts as a donor, and one that is negative as an acceptor, while a neutral one may still be a deep trap. There two charges are given where a level lies within 0.1 eV, and a neutral defect's spread carrier counts as given up. The screening length is 2π times the in-plane polarisability. One-electron levels are Kohn–Sham eigenvalues above that method's valence band, aligned by the far atoms with no charge correction. They're among the ten bands on either side of the last filled one, less those that spread over the cell. Without spin or spin–orbit coupling each holds two electrons. HSE06's solid reservoirs have r²SCAN+rVV10's cells, which are scaled to its own minimum unless they hold layers, chains or molecules. In a limit that is rich in one of the host's elements, the monolayer sets the other's, and no further compound is considered. A method in which the monolayer is unstable against its elements has no such limits. Heights count from the bent sheet, and nearest atoms are in Å from the defect's middle, with z along the normal. Moments are Hirshfeld's. A small v is a vacancy.", "notes": ["Tl_Te(0) has opposed moments in HSE06, which favours them, so it may be a broken-symmetry stand-in for the true spin state. Its largest moment is 0.8 μB there, and 0.7 in r²SCAN+rVV10.", "At the charge +2, r²SCAN+rVV10 didn't hold a further hole at the defect.", "In r²SCAN+rVV10 the level to the charge -2 lies well inside the conduction band, and isn't listed."], "host_values": {"lattice_constants_Å": {"HSE06": [3.512], "r²SCAN+rVV10": [3.54], "rev-vdW-DF2": [3.538]}, "bonds_in_HSE06_Å": {"Mo–Te": [2.7]}, "band_gap_eV": {"HSE06": 1.57, "screened hybrid": 1.9, "r²SCAN+rVV10": 1.17, "rev-vdW-DF2": 1.11, "r²SCAN+rVV10 with spin–orbit coupling": 1.04, "G₀W₀ from r²SCAN, on HSE06's structure": 1.67}, "valence_band_from_the_vacuum_eV": {"HSE06": -5.22, "screened hybrid": -5.4, "r²SCAN+rVV10": -5.08, "rev-vdW-DF2": -5.08, "r²SCAN+rVV10 with spin–orbit coupling": -4.95}, "static_screening_length_in_r²SCAN+rVV10_Å": 67.6, "carriers_trapped_by_the_perfect_sheet": {"about": "In the same cells and methods, the sheet with no defect was searched for a pair of holes or of electrons that traps itself, from joined atoms and broken bonds, and in HSE06 for a single carrier, from a few distortions. A positive depth means that they are lower trapped than in the band, and a negative one that the state is metastable. No barrier to trapping was calculated, and none of this was checked against a measurement.", "states": [{"carriers": "an electron", "structure_in_HSE06": "No bond is made or broken. The largest moment is 0.78 μB, on Mo.", "transition": "(0/-1)", "below_the_conduction_band_eV": {"HSE06": -0.06, "screened hybrid": 0.02}}, {"carriers": "two electrons", "structure_in_HSE06": "No bond is made or broken. The largest moment is 0.80 μB, on Mo.", "transition": "(0/-2)", "below_the_conduction_band_eV": {"HSE06": -0.33, "screened hybrid": -0.24}}]}, "formation_energy_eV_per_formula_unit": {"HSE06": -1.0, "r²SCAN+rVV10": -0.66, "rev-vdW-DF2": -0.53}}, "formation_energy_when_neutral_eV": {"from hcp Tl and solid Te (P3_121)": {"HSE06": 2.26, "r²SCAN+rVV10": 2.28, "rev-vdW-DF2": 2.19}, "on the two limits": "They are lower bounds, since a guest's own compounds with the host's elements may form first, which can raise them by several eV.", "Mo-rich, with Tl from hcp Tl": {"HSE06": 1.76, "r²SCAN+rVV10": 1.94, "rev-vdW-DF2": 1.92}, "Te-rich, with Tl from hcp Tl": {"HSE06": 2.26, "r²SCAN+rVV10": 2.28, "rev-vdW-DF2": 2.19}}, "charge_with_the_Fermi_level_at_mid_gap": {"HSE06": "0", "screened hybrid": "0", "r²SCAN+rVV10": "0", "rev-vdW-DF2": "0"}, "charges_stable_within_the_gap": {"HSE06": [1, 0, -1], "screened hybrid": [1, 0, -1]}, "charge_transition_levels": [{"transition": "(+1/0)", "from_the_vacuum_eV": {"HSE06": -4.86, "screened hybrid": -4.8, "r²SCAN+rVV10": -4.85, "rev-vdW-DF2": -4.77, "r²SCAN+rVV10 with spin–orbit coupling": -4.84}, "above_the_valence_band_eV": {"HSE06": 0.35, "screened hybrid": 0.59, "r²SCAN+rVV10": 0.23, "rev-vdW-DF2": 0.31, "r²SCAN+rVV10 with spin–orbit coupling": 0.1}, "below_the_conduction_band_eV": {"HSE06": 1.22, "screened hybrid": 1.31, "r²SCAN+rVV10": 0.95, "rev-vdW-DF2": 0.8, "r²SCAN+rVV10 with spin–orbit coupling": 0.94}}, {"transition": "(0/-1)", "from_the_vacuum_eV": {"HSE06": -4.14, "screened hybrid": -4.09, "r²SCAN+rVV10": -4.14, "rev-vdW-DF2": -4.08, "r²SCAN+rVV10 with spin–orbit coupling": -4.14}, "above_the_valence_band_eV": {"HSE06": 1.08, "screened hybrid": 1.31, "r²SCAN+rVV10": 0.94, "rev-vdW-DF2": 1.0, "r²SCAN+rVV10 with spin–orbit coupling": 0.8}, "below_the_conduction_band_eV": {"HSE06": 0.49, "screened hybrid": 0.59, "r²SCAN+rVV10": 0.24, "rev-vdW-DF2": 0.11, "r²SCAN+rVV10 with spin–orbit coupling": 0.23}}], "agreement_of_the_methods": "HSE06, r²SCAN+rVV10 and rev-vdW-DF2 agree on the sign of the formation energy from the elements, and span 0.09 eV, or 4% of the largest. HSE06, screened hybrid, r²SCAN+rVV10 and rev-vdW-DF2 agree on its charge at mid-gap. From the vacuum, the 4 functionals' (+1/0) levels span 0.09 eV, or 6% of HSE06's gap. From the vacuum, the 4 functionals' (0/-1) levels span 0.06 eV, or 4% of HSE06's gap.", "states": [{"charge": 1, "method": "HSE06", "net_spin_μB": 0, "structure": "One Tl lies 1.26 Å outwards from a site of Te, with 6 Te at 3.62 Å and 3 Mo at 3.63 Å.", "Bader_charges_e": ["Tl +0.47"], "one_electron_levels_in_the_gap_eV": {"HSE06": ["1.11 (×2): empty, 68% on Mo, 28% on Te"], "r²SCAN+rVV10 with spin–orbit coupling": ["0.59 (×4): empty"]}, "charge_correction_eV": 0.68, "nearest_atoms": ["Tl 0.00 0.00 2.98", "Mo 0.00 -1.88 -0.13", "Mo -1.63 0.94 -0.13", "Mo 1.62 0.94 -0.13", "Te -1.70 2.94 1.71", "Te 1.70 2.94 1.71", "Te 3.39 0.00 1.71", "Te -1.70 -2.94 1.71", "Te -3.39 0.00 1.71", "Te 1.70 -2.94 1.71", "Te 0.00 0.00 -2.02"]}, {"charge": 0, "method": "HSE06", "net_spin_μB": 1, "structure": "One Tl lies 1.03 Å outwards from a site of Te, with 3 Mo at 3.44 and 3.49 (×2) Å.", "largest_moments_μB": ["Mo 0.84", "Mo 0.84", "Mo -0.60", "Mo -0.20", "Mo -0.08", "Mo -0.08", "Mo 0.05"], "Bader_charges_e": ["Tl +0.38"], "one_electron_levels_in_the_gap_eV": {"HSE06": ["0.18: up, filled, 64% on Mo, 33% on Te", "1.33: up, empty, 68% on Mo, 25% on Te, 7% on Tl", "1.26: down, empty, 68% on Mo, 24% on Te, 8% on Tl", "1.47: down, empty, 62% on Mo, 31% on Te, 7% on Tl"], "r²SCAN+rVV10 with spin–orbit coupling": ["0.20: filled", "0.75: empty", "0.80: empty", "0.92: empty"]}, "nearest_atoms": ["Tl 0.00 0.00 2.75", "Mo 0.00 -1.91 -0.10", "Mo -1.74 0.91 -0.13", "Mo 1.74 0.91 -0.13", "Te 1.71 -2.97 1.73", "Te -1.72 -2.97 1.73", "Te -1.72 2.93 1.71", "Te 1.72 2.93 1.71", "Te 3.45 -0.03 1.74", "Te -3.45 -0.03 1.74", "Te 0.00 0.00 -1.96"], "next_states_found": [{"higher_by_eV": {"HSE06": 0.21}, "net_spin_μB": 3, "structure": "One Tl lies 0.46 Å outwards from a site of Te, with 3 Mo at 3.09 Å."}]}, {"charge": -1, "method": "HSE06", "net_spin_μB": 2, "structure": "One Tl lies 0.91 Å outwards from a site of Te, with 3 Mo at 3.39 Å.", "largest_moments_μB": ["Mo 0.81", "Mo 0.81", "Mo 0.81", "Mo -0.21", "Mo -0.21", "Mo -0.21"], "Bader_charges_e": ["Tl +0.28"], "one_electron_levels_in_the_gap_eV": {"HSE06": ["0.34 (×2): up, filled, 67% on Mo, 30% on Te", "0.20: down, filled, 54% on Mo, 31% on Tl, 15% on Te"], "r²SCAN+rVV10 with spin–orbit coupling": ["0.05: filled", "0.37 (×2): filled", "1.03: empty"]}, "charge_correction_eV": 0.65, "nearest_atoms": ["Tl 0.00 0.00 2.63", "Mo -1.71 0.99 -0.12", "Mo 1.71 0.99 -0.12", "Mo 0.00 -1.97 -0.12", "Te 1.71 2.97 1.73", "Te -1.71 2.97 1.73", "Te 1.72 -2.97 1.73", "Te 3.43 0.00 1.73", "Te -1.72 -2.97 1.73", "Te -3.43 0.00 1.73", "Te 0.00 0.00 -1.93"], "next_states_found": [{"higher_by_eV": {"HSE06": 0.15}, "net_spin_μB": 0, "structure": "One Tl lies 0.88 Å outwards and 0.07 Å sideways from a site of Te, with 3 Mo at 3.34 and 3.39 (×2) Å. Its moments are opposed (a broken-symmetry state), so this isn't a true gap between multiplets."}, {"higher_by_eV": {"HSE06": 0.3}, "net_spin_μB": 0, "structure": "One Tl lies 0.92 Å outwards and 0.06 Å sideways from a site of Te, with 3 Mo at 3.34 (×2) and 3.39 Å. Of the host's atoms, these have drawn together: Mo–Mo from 3.51 to 3.02 Å."}]}], "lowest_neutral_shapes_of_the_search": [{"method": "r²SCAN+rVV10, roughly, in the small cell", "above_the_lowest_eV": 0.0, "net_spin_μB": 1, "structure": "One Tl lies 0.95 Å outwards from a site of Te, with 3 Mo at 3.36 and 3.41 (×2) Å."}, {"method": "r²SCAN+rVV10, roughly, in the small cell", "above_the_lowest_eV": 0.16, "net_spin_μB": 3, "structure": "One Tl lies 0.42 Å outwards from a site of Te, with 3 Mo at 3.07 Å."}], "run_times": ["r²SCAN+rVV10 single point in our DFT code (36 atoms): 14 s on 4 vCPUs (AMD EPYC).", "r²SCAN+rVV10 rough relaxations of the search, up to eight in turn, in our DFT code, 23 runs (36 atoms): 46 to 4,900 s each on 4 vCPUs (AMD EPYC 9755).", "relaxations with a learned potential, and not DFT (36 atoms): 6 s on one shared H100.", "r²SCAN+rVV10 single point in our DFT code, 5 runs (108 atoms): 43 to 319 s each on 16 vCPUs (AMD EPYC, AMD EPYC 9755).", "r²SCAN+rVV10 relaxation in our DFT code, 9 runs (108 atoms): 161 to 2,977 s each on 16 vCPUs (AMD EPYC 9755).", "HSE06 single point in our DFT code (108 atoms): 14 s on one H100.", "HSE06 relaxation in our DFT code, 11 runs (108 atoms): 14 to 47 s each on one H100.", "HSE06 search for a lower electronic state in our DFT code, 3 runs (108 atoms): 54 to 66 s each on one H100.", "r²SCAN+rVV10 search for a lower electronic state in our DFT code, 4 runs (108 atoms): 711 to 2,617 s each on 16 vCPUs (AMD EPYC 9755).", "screened hybrid single point in our DFT code (108 atoms): 31 s on one H200.", "screened hybrid single point with a search for a lower electronic state in our DFT code, 3 runs (108 atoms): 52 to 145 s each on one H100.", "rev-vdW-DF2 single point in our DFT code (108 atoms): 26 s on 16 vCPUs (AMD EPYC).", "rev-vdW-DF2 relaxation with a search for a lower electronic state in our DFT code, 3 runs (108 atoms): 167 to 508 s each on 16 vCPUs (AMD EPYC 9755).", "r²SCAN+rVV10 spin–orbit single point in our DFT code (108 atoms): 15 s on one H200.", "r²SCAN+rVV10 spin–orbit single point with a search for a lower electronic state in our DFT code, 3 runs (108 atoms): 24 to 58 s each on one H100."]}